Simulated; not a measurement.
{"formula": "NaUVO6", "space_group": "P2_1/c", "property": "effective masses", "method": {"name": "r²SCAN without spin–orbit coupling or phonons, as the bare bands' conductivity masses, averaged over each edge's carriers at 300 K", "program": "The DFT code and BoltzTraP2 26.3.1"}, "notes": ["A carrier's mass is the harmonic mean over directions.", "The distance to the next band is the least at one k-point, among the states within 0.1 eV of the edge.", "Values are capped at 50 mₑ. A heavier mass is only rough, and the interpolation's noise can make it far too light.", "In reality an actinide's 5f bands are much changed by spin–orbit coupling and by correlation, which are left out, so the figures for any edge that is made of them are only a rough guide.", "The remaining notes are on the crystal's structure and ground state.", "Where empty 5f levels set the gap, that in r²SCAN can be far narrower than a hybrid functional's, and we haven't tested it against measurement.", "With spin–orbit coupling a gap in r²SCAN is usually too narrow, so it needn't be nearer the real one than the gap without."], "caution": "Some of these results are doubtful; see the notes after them.", "structure": {"cell": {"a": 6.072, "b": 8.306, "c": 10.412, "beta": 98.09}, "sites": [["Na", "4e", 0.0246, 0.2068, 0.3144], ["U", "4e", 0.4878, 0.0197, 0.1835], ["V", "4e", 0.3679, 0.6492, 0.9581], ["O", "4e", 0.1172, 0.6403, 0.988], ["O", "4e", 0.2025, 0.0829, 0.149], ["O", "4e", 0.2254, 0.0446, 0.7761], ["O", "4e", 0.37, 0.7107, 0.7888], ["O", "4e", 0.4408, 0.0629, 0.3978], ["O", "4e", 0.4582, 0.6531, 0.5083]], "relaxed_in": "r²SCAN", "starting_structure": "a calculated one from the Materials Project"}, "values": {"electron_mass_mₑ": 7.0, "electron_masses_by_direction_mₑ": {"along b": 3.5, "along c": 7.0, "normal to the bc plane": "over 50"}, "electron_density_of_states_mass_mₑ": 8.9, "effective_density_of_conduction_states_at_300_K_per_cm3": 6.7e+20, "conduction_bottom_at": "Γ", "distance_to_the_next_conduction_band_eV": 0.0, "hole_mass_mₑ": 3.3, "hole_masses_by_direction_mₑ": {"along b": 2.4, "at 2° from a": 3.0, "at 2° from the normal to the ab plane": 6.2}, "hole_density_of_states_mass_mₑ": 3.1, "effective_density_of_valence_states_at_300_K_per_cm3": 1.4e+20, "valence_top_at": "Γ", "distance_to_the_next_valence_band_eV": 0.0}, "ground_state": {"method": "r²SCAN", "program": "dft", "energy_above_hull_meV_per_atom": 0, "magnetic_order": "none"}, "notes_on_the_results": {"notes": ["Electrons, whose edge lies at Γ: 3.50 mₑ along b, 7.04 along c and over 870 normal to the bc plane, with a harmonic mean of 6.99. Their density-of-states mass, with all bands and valleys, is 8.91 mₑ. At the edge's own wavevector, the next band lies 0.10 eV higher. Among the states within 0.1 eV of the edge, that vertical distance falls to zero.", "The remaining notes are on the crystal's structure and ground state.", "The ground state's band edges weren't searched for again with spin–orbit coupling, so its gap with that may be too wide."], "on_the_method": {"known_error": "We have no test on bands as narrow as its electrons' and holes', whose masses depend strongly on the functional, and whose real carriers often hop as small polarons."}}, "run_times": {"this_property": ["r²SCAN single point with band energies, 5 runs (36 atoms, 24 k-points): from 19 s (bands at 38 k-points) to 66 s (bands at 320 k-points) on 16 vCPUs (AMD EPYC), summing to 3.6 min.", "BoltzTraP2, band interpolation and Boltzmann transport (36 atoms, 18 bands, 314 irreducible k-points): 8 s on 4 vCPUs (AMD EPYC).", "Together these used 58 vCPU-minutes."]}}